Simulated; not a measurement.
{"formula": "AgPuMo2O8", "space_group": "I-4", "property": "band gap", "method": {"name": "HSE06, without phonons or spin–orbit coupling", "program": "dft", "known_error": "We have no test on such magnets, and in our tests on four magnetic dioxides of actinides HSE06 missed the measured gap by 0.3 eV on average."}, "notes": ["The least direct gap is taken within one spin.", "HSE06's band edges were sought on its k-mesh, at points where the ground state's bands lie at or near their edges, and where its own levels pointed to a narrower gap. So a place that symmetry doesn't fix is usually taken from those bands, and is only rough.", "HSE06 with spin–orbit coupling isn't set up here for magnets.", "Spin–orbit coupling, which is left out, splits a partly filled f shell, and may change this gap markedly.", "Coordinates of k are in the reciprocal axes of the conventional cell.", "The remaining notes are on the crystal's structure and ground state.", "A partly filled 5f shell has several states in r²SCAN, and a calculation can end in one that is up to 0.1 eV per atom above the lowest, with another gap and another ranking of the magnetic orders.", "r²SCAN puts the filled 5f levels of plutonium too high and the empty ones too low, so the real gap may be much wider than r²SCAN's, as it was by 1.5 to 2 eV in our tests of three dioxides.", "The ground state's two gaps alone don't show whether spin–orbit coupling has inverted the bands.", "r²SCAN can choose the wrong magnetic order, or give one to a crystal that really has none."], "caution": "The crystal's structure or ground state is in some doubt; see the notes after the results.", "values": {"band_gap_eV": 2.3, "gap_type": "indirect, but nearly direct", "valence_top_at": "near k = (0.18, 0.38, 0)", "conduction_bottom_at": "near k = (0, 0, 0.22)", "least_direct_gap_eV": 2.32, "least_direct_gap_at": "Γ", "band_gap_with_spin_orbit_eV": null}, "structure": {"cell": {"a": 5.307, "c": 11.418}, "sites": [["Ag", "2a", 0, 0, 0], ["Pu", "2c", 0, 0.5, 0.25], ["Mo", "2b", 0, 0, 0.5], ["Mo", "2d", 0, 0.5, 0.75], ["O", "8g", 0.1428, 0.2366, 0.4114], ["O", "8g", 0.1568, 0.7383, 0.8323]], "relaxed_in": "r²SCAN", "starting_structure": "a calculated one from the Open Quantum Materials Database"}, "ground_state": {"method": "r²SCAN", "program": "dft", "energy_above_hull_meV_per_atom": 13, "band_gap_eV": 0.75, "band_gap_with_spin_orbit_eV": 0.45, "magnetic_order": "ferromagnetic", "kind_of_order_is_decided_in_this_method": false}, "notes_on_the_results": {"notes": ["Both edges belong to the majority spin.", "The remaining notes are on the crystal's structure and ground state.", "The ground state's moments on plutonium are the spins alone, without the orbital moments that spin–orbit coupling brings. The real moments on plutonium, and their order, may be quite different, or they may vanish.", "The magnetic order is undecided, since the lowest states are too close to rank with confidence.", "A distortion to a lower symmetry strains the crystal by up to 0.3% and shifts atoms by up to 0.03 Å, which is averaged out in the structure that is given.", "A run with spin–orbit coupling can settle in several states, so it was started both afresh and from the saved density of a run without the coupling. The start from the density gives the values with the coupling, since it ended 139 meV per Pu atom below the fresh start, which had no gap, or one under 0.05 eV. These starts can't rule out a still lower state. Each run that read the density was on the DFT code, and its time includes a repeat of the run that saved it."]}, "run_times": {"this_property": ["HSE06 single point with band energies, 2 runs (12 atoms, 45 k-points, bands at 10 k-points, spin-polarised): 4.5 to 5.6 min each on 16 vCPUs (Intel Xeon).", "PBEsol+U single point, 2 runs (12 atoms, 16 k-points, spin-polarised): 13 to 27 s each on 4 vCPUs (Intel Xeon).", "PBEsol+U search for the lowest filling of the orbitals (12 atoms, 16 k-points, spin-polarised, light settings): 41 s on 4 vCPUs (Intel Xeon).", "Together these used 2.8 vCPU-hours."]}}